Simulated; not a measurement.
{"formula": "ScZr2", "space_group": "Cmcm", "property": "relaxed structure and formation energy", "method": {"name": "r²SCAN", "program": "dft", "known_error": "On alloys and other crystals with few anions or none in our tests, it missed measured formation enthalpies by 0.05 eV per atom and volumes by 1.5% on average. Its competing phases and elements may have used any of our builds. Put on one zero, their energies agreed within 0.13 meV per atom in nine of ten, but about one magnetic run in fifty ended in another state."}, "notes": ["A learned potential took the relaxation's first steps, and DFT finished it. No distortion of lower symmetry was looked for, except any that an order of spins or orbitals brings, so the crystal may be unstable against one.", "The hull is built from a list of measured and predicted phases of these elements, in the same method. Most of those were relaxed by a learned potential and then loosely by DFT, which in a few left the potential's cell as it was.", "In our tests the cohesive energies of 22 transition metals missed by 0.4 eV per atom on average, and a compound carries its elements' errors in proportion.", "The states at the Fermi level are averaged over about 0.1 eV.", "A label such as Zr1 counts that element's sites, in the structure's order.", "The formation energy is relative to hcp Sc (ferromagnetic in r²SCAN, unlike the real metal; the moments lower that metal by about 40 meV per Sc atom) and ω-Zr (lower in r²SCAN than its usual form)."], "structure": {"cell": {"a": 3.271, "b": 16.955, "c": 5.127}, "sites": [["Sc", "4c", 0, 0.1116, 0.25], ["Zr", "4c", 0, 0.4439, 0.25], ["Zr", "4c", 0, 0.7785, 0.25]], "relaxed_in": "r²SCAN", "before_relaxation": {"source": "a calculated one from the Open Quantum Materials Database", "space_group": "Cmcm", "cell": {"a": 3.241, "b": 16.783, "c": 5.143}, "sites": [["Sc", "4c", 0, 0.1109, 0.25], ["Zr", "4c", 0, 0.4438, 0.25], ["Zr", "4c", 0, 0.7785, 0.25]]}}, "values": {"formation_energy_eV_per_atom": 0.002, "energy_above_hull_meV_per_atom": 17, "cohesive_energy_eV_per_atom": 5.13, "band_gap_eV": 0.0, "states_at_fermi_level_per_eV_per_atom": 1.0, "unenhanced_sommerfeld_coefficient_mJ_per_K2_per_mol_of_atoms": 2.36, "density_g_per_cm3": 5.31, "volume_Å3_per_atom": 23.69, "magnetic_order": "none", "dimensions_of_bonding": 3, "is_polar": false, "nearest_neighbours_Å": {"Sc–Zr": 3.17}, "neighbours": {"Sc": "10 Zr at 3.17 to 3.28 Å and 2 Sc at 3.27 Å [anticuboctahedron]", "Zr1": "6 Sc (4 at 3.18 and 2 at 3.28 Å) and 6 Zr (2 at 3.19, 2 at 3.25 and 2 at 3.27 Å) [anticuboctahedron]", "Zr2": "4 Sc (2 at 3.17 and 2 at 3.27 Å) and 8 Zr (4 at 3.19, 2 at 3.25 and 2 at 3.27 Å) [anticuboctahedron]"}, "lowest_mixture_of_other_formulas": [{"formula": "ScZr8", "space_group": "P6/mmm", "share_of_atoms": 0.75, "formation_energy_eV_per_atom": -0.02, "structure_is_by_analogy": true}, {"formula": "Sc", "share_of_atoms": 0.25}], "energy_above_that_mixture_meV_per_atom": 17}, "notes_on_the_results": {"notes": ["Another structure of this formula, one from OQMD in space group Cmcm too but with its atoms arranged differently, lies 9 meV per atom below the crystal. That structure has a formation energy of −0.007 eV per atom and 23.7 Å³ per atom, and is listed with 6 atoms in its primitive cell. On its own mesh of k-points, that structure's gap is zero in r²SCAN.", "No lower state came from starting with parallel or opposed spins."]}, "run_times": {"relaxation_and_ground_state": ["The learned potential PET-MAD, first guess at the structure, which DFT may not use (6 atoms): 11 s on 4 vCPUs (Intel Xeon).", "r²SCAN single point, 14 runs (6 atoms): from 8 s (60 k-points, spin-polarised) to 38 s (288 k-points, spin-polarised, light settings) on 4 vCPUs (Intel Xeon), summing to 5.5 min.", "r²SCAN single point, 2 runs (spin-polarised, light settings): 10 s (12 atoms, 144 k-points) and 23 s (24 atoms, 84 k-points) on 16 vCPUs (AMD EPYC).", "r²SCAN relaxation (6 atoms, 288 k-points, 5 steps): 26 s on 4 vCPUs (Intel Xeon).", "r²SCAN single point with band energies (6 atoms, 336 k-points, bands at 281 k-points): 11 s on 16 vCPUs (Intel Xeon).", "Together these used 36 vCPU-minutes."]}}